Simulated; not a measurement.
{"formula": "Y2CuZn5", "space_group": "Cmcm", "property": "orbital make-up of the electronic states", "method": {"name": "r²SCAN, with Löwdin's projections of the states", "program": "our DFT code", "known_error": "In our tests on 61 crystals, our DFT code and VASP agreed within 0.05 eV on a centre and 1 point on a share nine times in ten, but another choice of orbitals often changes a share by 10 to 60% of itself, and typically moves a centre by 0.1 eV, or by 0.3 for an early metal's d and 0.7 for a metal's p."}, "notes": ["Our DFT code projects the states on free atoms' orbitals, made orthogonal by Löwdin's method, and our own script averages over energy, so counts and shares are approximate.", "A shell's centre is the mean energy of the middle 80% of its filled states, over all its element's atoms, and its marks are the means around their 10% and 90% points. Its count includes its share of the bonds, so a formally empty shell has one too.", "In our tests against measurement (in arXiv:1505.05245 and arXiv:2007.11150), r²SCAN put the d states of Zn and Cd 1.6 to 3.2 eV too high.", "Energies are from the Fermi level, and states are counted down to −12 eV, or −17 for Y 4d and Zn 3d. A shell may have gaps between its marks, so its centre is a mean and needn't be a level. Weight in a distant band can pull a mark far out, and the centre too.", "Densities of states are of both spins, and are converged to about 5%, except beside narrow peaks and in dips. Those at the Fermi level are averaged over about 0.1 eV, so beside a steep edge they take in its tail.", "The d shell of Y is wide enough to take in part of the neighbours' states, so its weight in the filled states and at the Fermi level can be too high."], "caution": "Some of these results are doubtful; see the notes after them.", "structure": {"cell": {"a": 4.212, "b": 15.777, "c": 8.763}, "sites": [["Y", "4a", 0, 0, 0], ["Y", "4c", 0, 0.1957, 0.25], ["Cu", "4c", 0, 0.5544, 0.25], ["Zn", "4c", 0, 0.4009, 0.25], ["Zn", "8f", 0, 0.188, 0.6071], ["Zn", "8f", 0, 0.353, 0.5238]], "relaxed_in": "r²SCAN", "starting_structure": "a calculated one from the Alexandria database"}, "values": {"filled_shells": {"Y 4d": {"electrons_per_atom": 2.6, "centre_eV": -2.02, "lower_mark_eV": -5.8, "upper_mark_eV": -0.3}, "Cu 3d": {"electrons_per_atom": 9.7, "centre_eV": -3.06, "lower_mark_eV": -3.4, "upper_mark_eV": -2.6}, "Zn 3d": {"electrons_per_atom": 10.0, "centre_eV": -7.42, "lower_mark_eV": -8.0, "upper_mark_eV": -6.9}}, "states_at_the_fermi_level_per_eV_per_atom": 0.49, "mean_states_per_eV_per_atom_in_ranges_from_the_fermi_level": {"−1.5 to 0 eV": 0.49, "−0.3 to 0 eV": 0.48, "0 to 0.3 eV": 0.56, "0 to 1.5 eV": 0.43}, "shares_at_the_fermi_level_percent": {"Y 4d": 53, "Cu 3d": 2, "Zn 3d": 1, "the rest": 44}, "states_at_the_fermi_level_per_eV_per_atom_of_its_element": {"Y 4d": 1.04, "Cu 3d": 0.097, "Zn 3d": 0.01}}, "ground_state": {"method": "r²SCAN", "program": "our DFT code", "energy_above_hull_meV_per_atom": 57, "magnetic_order": "none"}, "notes_on_the_results": {"notes": ["Within 1.5 eV of the Fermi level the density of states, per eV and atom and averaged over about 0.1 eV, is highest (0.69) at −0.65 eV. It stays above half of that from −1.38 to +0.83 eV. Within 1.5 eV of the Fermi level it is lowest (0.25) at +1.20 eV.", "The rest of the states lies in shells that aren't named, such as most elements' outer s, or in no orbital, as between the atoms. At the Fermi level it is so large that the named shells are a poor description. Most metals' empty p shells aren't projected on, so their neighbours' counts and shares take in part of that weight."]}, "run_times": {"this_property": ["Our DFT code, r²SCAN single point with density of states (16 atoms, 324 k-points, 2,048-point k-mesh for the density of states): 2.5 min on 16 vCPUs (Intel Xeon)."]}}